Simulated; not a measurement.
{"material": "amorphous Hf₇₃Ti₂₇ oxide", "family": "amorphous high-κ oxides", "design": {"base": "Hf", "second": "Ti", "second_percent": 27, "third": null, "third_percent": 0, "fourth": null, "fourth_percent": 0, "nitrogen": 0}, "nominal_atomic_percent": {"Hf": 24.33, "O": 66.67, "Ti": 9.0}, "method": "One cell of this glass, which learned potentials quenched from the melt and DFT then relaxed. One cell's values scatter about the glass's. Springs kept the hot anions from pairing. So fast a quench leaves more disorder than a real glass has, and the composition may really crystallise or unmix. VASP then calculated the cells in r²SCAN+rVV10 at one k-point, without spin. A cell counts as relaxed if no force is over 0.15 eV/Å. A learned potential proposes how the ions follow a strain or a field, and directions in which it slides are pinned. That can leave one cell's modulus a fifth too high. The moduli are Voigt's averages, an upper bound. Neighbours are counted within 1.32 times the cation's usual distance to its three nearest anions, and their means are over the cations. The mean bond length averages each kind of bond's median. The formation energy is from the elements' crystals and molecules, whose runs had their own cutoff and k-meshes, with no correction. The electrons' responses are plain r²SCAN's. The spectrum is of independent electrons on a finer mesh, with the empty bands raised by HSE06's shift. Tauc's line is fitted where α is 30,000 to 200,000 per cm, and no gap is given where it ends well below the cells' lowest transitions. The index is at 633 nm, from ε∞ in a finite field, with that spectrum's dispersion.", "check_against_measurements": {"summary": "Against measurements on dense films and bulk glasses of oxides and oxynitrides, this method's mean error, and its root-mean-square error in a change, were: density 1% low and 5% (45 cases); Young's modulus 18% low and 21% (29 cases); index 1% high and 3% (34 cases); dielectric constant κ 3% low and 37% (76 cases); Tauc gap 13% low and 23% (31 cases, and 1 with no value). Over amorphous materials of all sorts, they were 1% high and 2% for 50 bond lengths, and 1% high and 13% for 53 coordination numbers. No formation energy or thermal conductivity was compared.", "properties": {"density": {"bar": "met", "least_change_taken_as_resolved": "12%"}, "Young's modulus": {"bar": "missed, with an error in a change of 21% (23% among films), against a bar of 11% and 64% for predicting no change", "least_change_taken_as_resolved": "26%"}, "refractive index": {"bar": "missed, with an error in a change of 4.1% among films, against a bar of 3.5% and 19% for predicting no change", "least_change_taken_as_resolved": "7%"}, "dielectric constant κ": {"bar": "missed, with an error in a change of 37% (45% among films), against a bar of 15% and 90% for predicting no change", "least_change_taken_as_resolved": "57%"}, "Tauc gap": {"bar": "missed, with an error in a change of 23%, against a bar of 9% and 39% for predicting no change", "least_change_taken_as_resolved": "26%"}, "mean bond length": {"bar": "missed, with an error in a change of 2.7% among films, against a bar of 2% and 22% for predicting no change", "least_change_taken_as_resolved": "4%"}, "mean coordination number": {"bar": "missed, with an error in a change of 13% (15% among films), against a bar of 10% and 69% for predicting no change", "least_change_taken_as_resolved": "17%"}}}, "atoms_in_the_cell": {"Hf": 24, "O": 66, "Ti": 9}, "density_g_per_cm3": 7.974, "youngs_modulus_gpa": 129.249, "mean_coordination": 6.212, "mean_bond_length_angstrom": 2.058, "formation_energy_ev_per_atom": -3.61, "static_dielectric_constant": 19.974, "refractive_index": 2.152, "tauc_gap_ev": 4.376, "bulk_modulus_gpa": 120.465, "shear_modulus_gpa": 48.914, "electronic_dielectric_constant": 4.462, "hse06_gap_between_levels_at_gamma_ev": 4.049, "failures": [], "structure_from_the_learned_potential": {"cubic_cell_side_angstrom": 10.676, "positions_angstrom": {"Hf": [[4.485, 4.279, 9.04], [4.531, 10.044, 8.582], [0.619, 9.75, 3.234], [6.358, 9.583, 5.836], [9.364, 8.797, 7.08], [7.281, 2.525, 9.839], [4.203, 1.666, 0.457], [6.911, 4.003, 4.113], [0.974, 7.04, 5.211], [4.888, 7.366, 10.541], [9.558, 5.01, 9.891], [5.314, 2.323, 6.49], [9.139, 6.334, 2.817], [3.635, 7.084, 7.044], [1.511, 10.424, 6.401], [2.617, 6.996, 2.212], [9.442, 4.669, 6.44], [1.99, 3.937, 1.003], [1.747, 6.684, 9.628], [10.104, 8.218, 0.107], [8.666, 1.34, 4.864], [1.87, 3.717, 6.787], [7.472, 10.163, 10.092], [10.174, 1.803, 8.194]], "O": [[8.247, 0.887, 8.891], [5.729, 5.662, 9.926], [9.927, 6.881, 6.328], [9.193, 2.588, 6.532], [7.006, 2.415, 5.489], [4.072, 8.276, 1.544], [7.642, 2.309, 3.174], [6.145, 6.79, 1.387], [8.374, 5.402, 8.17], [0.35, 6.1, 3.451], [6.108, 3.219, 8.273], [2.412, 3.254, 4.513], [1.211, 7.325, 0.854], [4.286, 1.374, 5.004], [7.394, 7.988, 6.762], [5.24, 5.839, 7.464], [2.811, 10.561, 7.842], [9.913, 8.283, 2.538], [2.686, 5.468, 8.176], [7.416, 5.299, 5.78], [0.916, 10.072, 1.28], [3.133, 3.104, 10.12], [5.619, 0.806, 9.717], [1.914, 8.186, 3.644], [8.33, 10.273, 6.119], [7.125, 10.637, 4.034], [0.873, 4.852, 10.321], [7.616, 7.755, 3.437], [3.719, 3.2, 7.405], [9.248, 3.019, 9.54], [0.644, 4.829, 5.583], [6.51, 9.618, 1.886], [7.36, 1.184, 0.781], [3.49, 7.86, 9.062], [10.443, 6.782, 9.201], [0.268, 3.718, 2.001], [7.589, 5.085, 2.515], [9.272, 6.411, 0.794], [9.48, 10.655, 3.386], [2.648, 2.136, 1.837], [2.904, 5.95, 5.457], [0.736, 1.249, 9.723], [1.903, 0.323, 4.312], [9.165, 4.521, 4.3], [8.823, 8.872, 9.093], [7.772, 4.306, 0.161], [0.994, 8.888, 9.558], [5.322, 4.201, 2.723], [4.436, 6.588, 3.448], [5.495, 3.286, 0.17], [2.614, 4.986, 2.627], [5.664, 0.365, 7.094], [5.236, 8.885, 4.339], [1.236, 1.827, 6.813], [3.284, 5.877, 0.266], [5.956, 8.834, 9.652], [0.114, 9.092, 5.266], [4.848, 1.263, 2.39], [5.09, 4.08, 5.2], [8.746, 9.558, 0.847], [10.533, 10.456, 7.49], [10.427, 2.223, 4.264], [4.865, 8.671, 6.994], [0.173, 3.989, 7.905], [2.0, 8.197, 6.641], [3.399, 10.607, 10.426]], "Ti": [[3.079, 1.676, 3.757], [5.596, 8.077, 2.81], [1.553, 10.465, 10.269], [6.315, 4.914, 1.127], [6.597, 0.928, 2.47], [3.937, 4.932, 4.036], [6.998, 6.219, 7.241], [0.283, 3.831, 3.794], [8.295, 9.351, 2.709]]}}, "structure_relaxed_by_dft": {"cubic_cell_side_angstrom": 10.632, "positions_angstrom": {"Hf": [[4.469, 4.272, 8.996], [4.519, 9.989, 8.55], [0.599, 9.707, 3.227], [6.35, 9.53, 5.821], [9.36, 8.752, 7.07], [7.275, 2.532, 9.805], [4.194, 1.648, 0.442], [6.894, 3.993, 4.104], [0.99, 7.005, 5.178], [4.85, 7.342, 10.509], [9.528, 5.025, 9.847], [5.315, 2.298, 6.491], [9.104, 6.311, 2.813], [3.625, 7.056, 7.003], [1.51, 10.425, 6.365], [2.562, 6.907, 2.2], [9.411, 4.666, 6.399], [1.929, 3.854, 0.963], [1.726, 6.693, 9.565], [10.072, 8.232, 0.141], [8.639, 1.321, 4.871], [1.882, 3.751, 6.767], [7.441, 10.129, 10.053], [10.148, 1.815, 8.167]], "O": [[8.236, 0.908, 8.865], [5.721, 5.659, 9.865], [9.885, 6.839, 6.264], [9.174, 2.582, 6.503], [6.994, 2.417, 5.479], [4.012, 8.243, 1.554], [7.628, 2.297, 3.174], [6.106, 6.77, 1.389], [8.34, 5.374, 8.133], [0.392, 6.068, 3.39], [6.11, 3.217, 8.243], [2.464, 3.229, 4.482], [1.198, 7.312, 0.831], [4.302, 1.332, 4.992], [7.396, 7.949, 6.758], [5.204, 5.784, 7.42], [2.823, 10.537, 7.788], [9.863, 8.247, 2.564], [2.673, 5.444, 8.135], [7.386, 5.288, 5.756], [0.794, 9.982, 1.228], [3.124, 3.076, 10.059], [5.598, 0.815, 9.675], [1.901, 8.151, 3.619], [8.318, 10.222, 6.107], [7.071, 10.598, 4.052], [0.875, 4.861, 10.26], [7.562, 7.706, 3.451], [3.718, 3.178, 7.38], [9.24, 3.027, 9.521], [0.644, 4.792, 5.52], [6.438, 9.584, 1.92], [7.323, 1.185, 0.788], [3.484, 7.838, 9.007], [10.383, 6.793, 9.136], [0.198, 3.677, 1.954], [7.548, 5.079, 2.506], [9.243, 6.413, 0.797], [9.421, 10.607, 3.394], [2.606, 2.07, 1.803], [2.882, 5.903, 5.433], [0.782, 1.294, 9.691], [1.903, 0.318, 4.274], [9.128, 4.511, 4.268], [8.8, 8.871, 9.078], [7.75, 4.325, 0.149], [1.0, 8.866, 9.48], [5.291, 4.168, 2.718], [4.373, 6.523, 3.417], [5.472, 3.287, 0.172], [2.569, 4.887, 2.575], [5.677, 0.352, 7.082], [5.184, 8.829, 4.35], [1.247, 1.847, 6.776], [3.276, 5.877, 0.255], [5.936, 8.802, 9.624], [0.123, 9.071, 5.251], [4.818, 1.274, 2.38], [5.074, 4.06, 5.194], [8.658, 9.5, 0.884], [10.497, 10.438, 7.471], [10.405, 2.201, 4.246], [4.873, 8.615, 6.972], [0.176, 4.018, 7.866], [1.974, 8.149, 6.637], [3.388, 10.534, 10.388]], "Ti": [[3.11, 1.639, 3.729], [5.503, 8.031, 2.811], [1.544, 10.426, 10.227], [6.291, 4.903, 1.104], [6.575, 0.934, 2.476], [3.919, 4.838, 3.998], [6.959, 6.19, 7.233], [0.289, 3.8, 3.748], [8.214, 9.304, 2.738]]}}, "run_times": ["melt and quench on the learned potential PET-MAD-S 1.6 (with VASP's single points, to correct its pressure), 6 runs (99 to 102 atoms): 3,686 to 6,830 s each on 4 vCPUs (AMD EPYC, Intel Xeon).", "r²SCAN+rVV10 relaxation in VASP, 6 runs (99 to 102 atoms): 587 to 1,866 s each on 16 vCPUs (AMD EPYC, Intel Xeon).", "r²SCAN response to a field in VASP, 4 runs (99 to 102 atoms): 897 to 2,045 s each on 16 vCPUs (AMD EPYC, Intel Xeon).", "r²SCAN+rVV10 force constants in VASP, 4 runs (99 to 102 atoms): 609 to 1,756 s each on 16 vCPUs (AMD EPYC, Intel Xeon).", "r²SCAN+rVV10 elastic constants in VASP, 6 runs (99 to 102 atoms): 1,024 to 3,568 s each on 16 vCPUs (AMD EPYC, Intel Xeon).", "HSE06 levels in VASP, 4 runs (99 to 102 atoms): 161 to 461 s each on 16 vCPUs (AMD EPYC, Intel Xeon).", "r²SCAN optical spectrum in VASP, 4 runs (99 to 102 atoms): 556 to 1,023 s each on 16 vCPUs (AMD EPYC, Intel Xeon)."]}